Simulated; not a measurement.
{"formula": "Y2ZnSi2", "space_group": "C2/m", "property": "optical response and colour of a metal", "method": {"name": "r²SCAN", "program": "dft", "known_error": "In our tests on 21 metals, its reflectance near 633 nm missed the measured one by 4 percentage points in the median, but by 19 to 28 in copper, TiN and AuAl₂, and in an earlier test by 38 in VN."}, "notes": ["The spectrum is that of independent particles, without local fields or spin–orbit coupling. The free electrons' damping isn't calculated, but taken as 0.1 eV. The transitions between bands are smeared by 0.1 eV, and their lifetimes, which would smooth peaks and dips, are left out.", "A reflectance is a flat surface's at normal incidence, and the colour is that of its mirror reflection in daylight. They and ε are means over polarisations. The film is free-standing and has that mean ε, and the sunlight is AM1.5G. The sphere is far smaller than the wavelength, and a value for a range is a mean over photon energy.", "The lowest plasmon is taken as the first energy at which ε₁ rises through zero with an ε₂ under 2, or under 5 if that zero is sharp. The strongest peak of energy loss can lie far higher. Over 8 eV ε₁ often grazes zero, so the plasmon can be many eV wide, and another zero could have counted. Its energy hasn't been tested against measurement."], "structure": {"cell": {"a": 10.648, "b": 4.177, "c": 10.424, "beta": 118.07}, "sites": [["Y", "4i", 0.1053, 0, 0.41], ["Y", "4i", 0.2905, 0, 0.8469], ["Zn", "4i", 0.4437, 0, 0.1905], ["Si", "4i", 0.0389, 0, 0.9128], ["Si", "4i", 0.3824, 0, 0.3889]], "relaxed_in": "r²SCAN", "starting_structure": "a calculated one from the Alexandria database"}, "values": {"unscreened_plasma_energy_of_free_electrons_eV": 3.02, "least_unscreened_plasma_energy_over_polarisations_eV": 2.86, "polarisation_of_plasmon_and_onset": "in the direction in which the crystal conducts best", "lowest_plasmon_eV": 14.95, "interband_onset_eV": null, "reflectance_percent": {"450 nm": 46, "550 nm": 46, "633 nm": 45, "650 nm": 45}, "permittivity_at_633_nm": {"ε1": 7.1, "ε2": 16}, "interband_ε2": {"0.5 eV": 51, "0.75 eV": 32, "1 eV": 14, "1.25 eV": 14, "1.5 eV": 13, "2 eV": 16, "3 eV": 13, "5 eV": 9.6}, "colour_CIELAB": {"L*": 73, "a*": -2, "b*": 0, "C*": 2}, "sunlight_absorbed_by_an_opaque_piece_percent": 51, "daylight_through_a_10_nm_film_percent": 27, "width_of_hyperbolic_range_eV": 0.0, "absorption_of_a_small_sphere_in_water_um2_per_um3": {"400 to 700 nm": 14, "700 to 1350 nm": 7.3}, "mean_interband_ε2_from_800_to_2500_nm": 23}, "ground_state": {"method": "r²SCAN", "program": "dft", "energy_above_hull_meV_per_atom": 61, "magnetic_order": "none"}, "notes_on_the_results": {"notes": ["The free electrons' plasma energy is 3.02 eV (3.2 at 3° from c, 3.0 nearly perpendicular to the bc plane and 2.9 along b). The plasmon is given for light polarised in the direction in which the crystal conducts best. That polarisation's ε₁ first rises through zero at 1.12 eV, but with an ε₂ of 15 that is too damped to count as a plasmon. The lowest zero that is sharp, or has little loss, is the plasmon at 14.95 eV.", "Up to 8 eV, the mean ε₂ of the transitions between bands has a local peak of 17 at 2.4 eV. For light polarised in the direction in which the crystal conducts best, the ε₂ of the transitions between bands is already over 1 at 0.3 eV, the lowest energy that is looked at, so no onset is given. A clear window, in which it stays under 1 just above the plasmon, is looked for only where the plasmon lies under 5 eV.", "At 633 nm, depending on the polarisation, the reflectance runs from 44 to 47%, a contrast of 3 points.", "The absorption of a small sphere of it in water has no strong, clear peak between 0.5 and 5 eV, but rises to 54 μm² per μm³ by 5 eV. The sphere's plasmon needs ε₁ near −3.5 and a small ε₂.", "From 2.53 eV to 4.12 eV, ε₁ is negative for one polarisation and positive for another, and that is the widest of several such stretches. But to count as hyperbolic it has to be larger in size than ε₂ in both, and no such range is 0.05 eV wide. Within that stretch it comes nearest at 3.64 eV, where ε is −1.2 + 10i at 45° from a and 3.4 + 15i along b."]}, "run_times": {"this_property": ["r²SCAN single point with independent-particle optics (10 atoms, 384 k-points, 122 bands, k·p interpolation between the k-points): 63 s on 16 vCPUs (Intel Xeon)."]}}